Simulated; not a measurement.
{"formula": "CaTiIr", "space_group": "P4/nmm", "property": "magnetic ground state among collinear orders", "method": {"name": "r²SCAN", "program": "dft", "known_error": "On metals with no moment on V to Ni or in an f shell in our tests, it told rightly whether a magnet has a net moment or is an antiferromagnet in 4 of 7, gave moments to 7 of 18 that have no magnetic order, and made weak magnets' moments several times too large. Its competing phases and elements may have used any of our builds. Put on one zero, their energies agreed within 0.13 meV per atom in nine of ten, but about one magnetic run in fifty ended in another state."}, "notes": ["The moments are spins alone, and a site's is that within a sphere whose radius is about 0.4 of its atom's shortest bond.", "The polarisation is averaged over about 0.1 eV.", "The values leave out spin–orbit coupling."], "caution": "Some of these results are doubtful; see the notes after them.", "values": {"magnetic_order": "ferromagnetic", "kind_of_order_is_decided_in_this_method": false, "net_moment_μB_per_formula_unit": 0.24, "magnetisation_T": 0.042, "site_moments_μB": {"Ti": 0.1}, "spin_polarisation_at_fermi_level_percent": 2, "list_of_orders": [{"order": "parallel spins", "energy_meV_per_magnetic_atom": -0.9}, {"order": "no moments", "energy_meV_per_magnetic_atom": 0}]}, "structure": {"origin_choice": 2, "cell": {"a": 4.28, "c": 7.248}, "sites": [["Ca", "2c", 0.25, 0.25, 0.3547], ["Ti", "2a", 0.75, 0.25, 0], ["Ir", "2c", 0.25, 0.25, 0.8161]], "relaxed_in": "r²SCAN", "starting_structure": "a calculated one from the Alexandria database"}, "ground_state": {"method": "r²SCAN", "program": "dft", "energy_above_hull_meV_per_atom": 24}, "notes_on_the_results": {"notes": ["By their coarse meshes of k-points, the list's energies can be several meV off.", "The magnetic order is undecided, since the lowest states are too close to rank with confidence. The values are for one of them. DFT often gives a metal weak moments that the real one lacks, so this one's may not be real.", "This is the lowest state found from seven collinear starts. The list's distances and energies, per Ti, are from rougher runs with fewer k-points, on the structure relaxed from parallel spins. With the full k-points, and relaxed only where that promised a gain, the best other state lies 0.6 meV per Ti higher.", "Its states at the Fermi level have no value with spin–orbit coupling, since the ground state and the further runs with it and without it don't all have the same net moment, which may or may not be the coupling's doing."]}}